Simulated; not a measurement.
{"formula": "BaIn2(P2O7)2", "space_group": "C2/c", "property": "lattice thermal conductivity", "of": {"temperature_K": 300}, "method": {"name": "the phonons' Boltzmann equation with three-phonon, four-phonon and isotope scattering, and wave-like tunnelling between branches, on forces from r²SCAN", "program": "The DFT code, phono3py 4.13 and FourPhonon 1.3, with our own scripts for the force constants", "known_error": "In our test of r²SCAN near 300 K on 44 crystals that are bonded in three dimensions, it lay typically 13% above single crystals' measured values and 50% above polycrystals', and one in ten was off by a factor of 2."}, "notes": ["The crystal is taken as perfectly ordered, and any mixing of its elements on one kind of site, as in a solid solution, would usually lower the conductivity, and greatly if their masses differ widely.", "The conductivity is a mean over directions, for the perfect lattice as it is at 0 K, whether or not that survives to this temperature.", "The force constants were fitted to the forces in 70 randomly displaced supercells, with Born charges found by perturbation theory with r²SCAN.", "The strongest bonds set the cubic forces' share, which says little of a loosely held atom.", "The carriers' medians are weighted by the heat that each mode carries, and that of the free path needn't be the product of the other two. These medians follow whichever modes still carry the heat, so more scattering can raise them.", "Branches are counted from the lowest at each wavevector.", "The phonons' mesh has 90 wavevectors, and a listed mode's share of the heat is that of all its equivalent wavevectors together. The modes nearest Γ also stand for the longer waves that the mesh misses, so their shares, and those of the lowest frequencies, depend on the mesh.", "Tunnelling between branches is in the conductivity, and is left out of the shares of the heat and of the medians.", "The grains' walls are taken to scatter every phonon. The values by axis within one grain have the bulk crystal's tunnelling.", "Wavevectors q are in the reciprocal axes of the conventional cell.", "The remaining notes are on the crystal's structure and ground state.", "The gap in r²SCAN is typically 20 to 30% too narrow, by our tests."], "structure": {"cell": {"a": 10.946, "b": 10.685, "c": 9.914, "beta": 103.54}, "sites": [["Ba", "4c", 0.25, 0.25, 0], ["In", "4a", 0, 0, 0], ["In", "4e", 0, 0.4462, 0.25], ["P", "8f", 0.0559, 0.309, 0.5605], ["P", "8f", 0.2245, 0.0449, 0.3002], ["O", "8f", 0.0158, 0.1785, 0.5941], ["O", "8f", 0.0373, 0.402, 0.9017], ["O", "8f", 0.0683, 0.3198, 0.4129], ["O", "8f", 0.1347, 0.0863, 0.1666], ["O", "8f", 0.1637, 0.0143, 0.418], ["O", "8f", 0.187, 0.4386, 0.2143], ["O", "8f", 0.1905, 0.3301, 0.6639]], "relaxed_in": "r²SCAN", "starting_structure": "a calculated one from the Materials Project"}, "values": {"conductivity_W_per_m_K": 1.2, "conductivity_by_axis_W_per_m_K": {"a": 1.5, "b": 0.84, "c": 1.4}, "principal_conductivities_W_per_m_K": [0.84, 1.3, 1.6], "isotopically_pure_conductivity_W_per_m_K": 1.2, "conductivity_in_100_nm_grains_W_per_m_K": 1.1, "conductivity_by_axis_within_one_100_nm_grain_W_per_m_K": {"a": 1.4, "b": 0.8, "c": 1.2}, "frequency_below_which_heat_is_carried_in_100_nm_grains_cm-1": {"50%": 59, "90%": 215}, "percent_of_heat_by_the_lowest_three_branches_in_100_nm_grains": 32, "lattice_thermal_diffusivity_mm2_per_s": 0.61, "isochoric_heat_capacity_MJ_per_m3_K": 2.03, "heat_carriers": {"median_free_path_nm": 7.1, "median_speed_km_per_s": 2.3, "median_lifetime_ps": 2.9, "percent_of_heat_capacity_that_carries_half_the_heat": 0.88}, "frequency_below_which_heat_is_carried_cm-1": {"50%": 55, "90%": 203}, "percent_of_heat_by_frequency_cm-1": {"0 to 50": 40, "50 to 100": 35, "100 to 150": 8, "150 to 200": 6, "200 to 250": 2, "250 to 300": 3, "300 to 350": 1, "over 350": 4}, "percent_of_heat_by_branch": {"1": 7, "2": 18, "3": 11, "4": 13, "5": 15, "6": 2, "7 to 126": 32}, "modes_that_carry_the_most_heat": [{"branch": 2, "at": "q = (0, 0, 1/5)", "equivalent_wavevectors": 2, "frequency_cm-1": 24, "speed_km_per_s": 3.6, "lifetime_ps": 30, "percent_of_heat": 9.6}, {"branch": 2, "at": "q = (1/3, 0, 0)", "equivalent_wavevectors": 2, "frequency_cm-1": 32, "speed_km_per_s": 2.5, "lifetime_ps": 15, "percent_of_heat": 3.7}, {"branch": 5, "at": "q = (0, 1/3, 0)", "equivalent_wavevectors": 2, "frequency_cm-1": 50, "speed_km_per_s": 4.0, "lifetime_ps": 4.8, "percent_of_heat": 3.5}, {"branch": 1, "at": "q = (0, 0, 1/5)", "equivalent_wavevectors": 2, "frequency_cm-1": 18, "speed_km_per_s": 2.8, "lifetime_ps": 18, "percent_of_heat": 3.3}, {"branch": 5, "at": "q = (0, 1/3, 1/5)", "equivalent_wavevectors": 4, "frequency_cm-1": 56, "speed_km_per_s": 3.5, "lifetime_ps": 3.2, "percent_of_heat": 2.7}, {"branch": 5, "at": "q = (1/3, 0, 0)", "equivalent_wavevectors": 2, "frequency_cm-1": 59, "speed_km_per_s": 4.2, "lifetime_ps": 3.6, "percent_of_heat": 2.7}, {"branch": 2, "at": "q = (1/3, 0, −1/5)", "equivalent_wavevectors": 2, "frequency_cm-1": 29, "speed_km_per_s": 2.4, "lifetime_ps": 11, "percent_of_heat": 2.5}, {"branch": 5, "at": "q = (1/3, 0, −1/5)", "equivalent_wavevectors": 2, "frequency_cm-1": 64, "speed_km_per_s": 4.5, "lifetime_ps": 3.2, "percent_of_heat": 2.5}], "heat_capacity_weighted_anharmonic_linewidth_percent_of_frequency": 3.4, "cubic_forces_at_classical_thermal_displacements_percent_of_harmonic": 13, "four_phonon_percent_of_heat_carrying_phonons_scattering": 12, "tunnelling_percent_of_conductivity": 35}, "ground_state": {"method": "r²SCAN", "program": "dft", "energy_above_hull_meV_per_atom": 0, "magnetic_order": "none"}, "notes_on_the_results": {"notes": ["The direction of the lowest principal value lies along b.", "The conductivity would be 10% higher without four-phonon scattering, and unchanged in the relaxation-time approximation.", "Our own correction for the longest sound waves, which phono3py's mesh samples poorly, gives 10% of the conductivity.", "Tunnelling isn't calculated again for the mean values without four-phonon scattering, with one isotope of each element and in grains, but is held at 0.43 W/(m K).", "By the fitted force constants, the lowest optical mode at Γ is 29 cm⁻¹, moving the atoms mostly along c, with 79% of its kinetic energy on Ba; and the lowest mode of the waves that double the cell, at the zone-boundary point q = (1, 0, 0), is 21 cm⁻¹, moving the atoms mostly along c, with 87% of its kinetic energy on Ba. Under 40 cm⁻¹ the fit can be off by tens of cm⁻¹, and can hide a weak instability.", "A separate calculation of its harmonic spectrum, by frozen waves, found no imaginary mode at its own wavevectors."]}, "run_times": {"this_property": ["Drawing of randomly displaced supercells: 5 s on 4 vCPUs (AMD EPYC).", "r²SCAN single point, 74 runs: from 16 s (210 atoms, 1 k-point) to 83 s (210 atoms, 4 k-points) on 16 vCPUs (AMD EPYC), summing to 37 min.", "r²SCAN DFPT permittivity and Born charges with their ground state (42 atoms, 18 k-points, further k-points of its own for the field's response): 55 s on 16 vCPUs (AMD EPYC).", "phono3py and FourPhonon, phonon Boltzmann transport with three-phonon scattering and randomly sampled four-phonon processes, after a fit of force constants to given forces (42 atoms, 90 three-phonon q-points): 16 min on 16 vCPUs (AMD EPYC).", "Together these used 15 vCPU-hours."]}}